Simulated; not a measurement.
{"formula": "Y7Sn3C2", "space_group": "I4/mmm", "property": "optical response and colour of a metal", "method": {"name": "r²SCAN", "program": "dft", "known_error": "In our tests on 21 metals, its reflectance near 633 nm missed the measured one by 4 percentage points in the median, but by 19 to 28 in copper, TiN and AuAl₂, and in an earlier test by 38 in VN."}, "notes": ["The spectrum is that of independent particles, without local fields or spin–orbit coupling. The free electrons' damping isn't calculated, but taken as 0.1 eV. The transitions between bands are smeared by 0.1 eV, and their lifetimes, which would smooth peaks and dips, are left out.", "A reflectance is a flat surface's at normal incidence, and the colour is that of its mirror reflection in daylight. They and ε are means over polarisations. The film is free-standing and has that mean ε, and the sunlight is AM1.5G. The sphere is far smaller than the wavelength, and a value for a range is a mean over photon energy. The dip is the lowest clear local minimum from 390 to 750 nm, and its place is only rough.", "The lowest plasmon is taken as the first energy at which ε₁ rises through zero with an ε₂ under 2, or under 5 if that zero is sharp. The strongest peak of energy loss can lie far higher. Over 8 eV ε₁ often grazes zero, so the plasmon can be many eV wide, and another zero could have counted. Its energy hasn't been tested against measurement."], "structure": {"cell": {"a": 4.845, "c": 25.549}, "sites": [["Y", "2a", 0, 0, 0], ["Y", "4e", 0, 0, 0.195], ["Y", "8g", 0, 0.5, 0.0958], ["Sn", "2b", 0, 0, 0.5], ["Sn", "4e", 0, 0, 0.3188], ["C", "4e", 0, 0, 0.097]], "relaxed_in": "r²SCAN", "starting_structure": "a calculated one from the Alexandria database"}, "values": {"unscreened_plasma_energy_of_free_electrons_eV": 1.77, "least_unscreened_plasma_energy_over_polarisations_eV": 1.47, "polarisation_of_plasmon_and_onset": "across c", "lowest_plasmon_eV": 13.99, "interband_onset_eV": null, "reflectance_percent": {"450 nm": 41, "550 nm": 45, "633 nm": 46, "650 nm": 46}, "permittivity_at_633_nm": {"ε1": 7.8, "ε2": 17}, "dip_in_reflectance": {"wavelength_nm": 390, "reflectance_percent": 39}, "interband_ε2": {"0.5 eV": 27, "0.75 eV": 15, "1 eV": 13, "1.25 eV": 16, "1.5 eV": 16, "2 eV": 17, "3 eV": 11, "5 eV": 7.0}, "colour_CIELAB": {"L*": 73, "a*": 1, "b*": 5, "C*": 5}, "sunlight_absorbed_by_an_opaque_piece_percent": 56, "daylight_through_a_10_nm_film_percent": 30, "width_of_hyperbolic_range_eV": 0.0, "absorption_of_a_small_sphere_in_water_um2_per_um3": {"400 to 700 nm": 15, "700 to 1350 nm": 4.9}, "mean_interband_ε2_from_800_to_2500_nm": 16}, "ground_state": {"method": "r²SCAN", "program": "dft", "energy_above_hull_meV_per_atom": 0, "magnetic_order": "none"}, "notes_on_the_results": {"notes": ["The free electrons' plasma energy is 1.77 eV (1.9 across c and 1.5 along c). The plasmon is given for light polarised across c, where the crystal conducts best. That polarisation's ε₁ first rises through zero at 0.32 eV, but with an ε₂ of 44 that is too damped to count as a plasmon. The lowest zero that is sharp, or has little loss, is the plasmon at 13.99 eV.", "Up to 8 eV, the mean ε₂ of the transitions between bands has a local peak of 17 at 2.0 eV. For light polarised across c, the ε₂ of the transitions between bands is already over 1 at 0.3 eV, the lowest energy that is looked at, so no onset is given. A clear window, in which it stays under 1 just above the plasmon, is looked for only where the plasmon lies under 5 eV.", "The absorption of a small sphere of it in water has no strong, clear peak between 0.5 and 5 eV, but rises to 67 μm² per μm³ by 5 eV. The sphere's plasmon needs ε₁ near −3.5 and a small ε₂.", "From 5.02 eV to 5.44 eV, ε₁ is negative for one polarisation and positive for another, and that is the widest of several such stretches. But to count as hyperbolic it has to be larger in size than ε₂ in both, and no such range is 0.05 eV wide. Within that stretch it comes nearest at 5.25 eV, where ε is −2.1 + 7.7i across c and 2.0 + 7.2i along c."]}, "run_times": {"this_property": ["r²SCAN single point with independent-particle optics (12 atoms, 243 k-points, 185 bands, k·p interpolation between the k-points): 97 s on 4 vCPUs (AMD EPYC)."]}}